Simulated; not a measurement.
{"title": "Selective deposition: Hf(NO₃)₄ [tetrakis(nitrato)hafnium] on a layer of the inhibitor Hacac [acetylacetone (enol)] on bare Ru(0001)", "layer": {"each_molecule_binds_by": "Hacac → C₅H₇O₂* + ½ H₂", "molecules_in_the_full_cell": 4, "molecules_per_nm2": 2.5, "note": "The layer is taken as given here, whether or not it would form and last at a process's temperature."}, "notation": "A star marks what is bound to the surface, and an inhibitor's group is written as its formula in square brackets.", "series": [{"series": "Selective deposition: Hf(NO₃)₄ [tetrakis(nitrato)hafnium] on a layer of Hacac [acetylacetone (enol)] on each surface", "what_changes": "the surface"}, {"series": "Selective deposition: each precursor on a layer of Hacac [acetylacetone (enol)] on bare Ru(0001)", "what_changes": "the precursor"}, {"series": "Selective deposition: Hf(NO₃)₄ [tetrakis(nitrato)hafnium] on a layer of each inhibitor on bare Ru(0001)", "what_changes": "the inhibitor"}], "method": {"slab": "The slab was cut from the bulk crystal, with 4 atomic layers. The lowest 2 are held at the bulk's places. Its pattern was then repeated in a wider cell. Learned potentials proposed the layer's packing. For this record DFT relaxed all but the 50 held atoms of the slab's 156 (Ru₁₀₀C₂₀H₂₈O₈), in a periodic cell of 13.49 by 13.49 Å at 120° (1.57 nm²) that is 30 Å high. Those atoms and that height are the full layer's.", "dft": "Plane-wave PAW DFT, with a cutoff of 540 eV (around which the plane waves fade out), a 2×2 mesh of k-points shifted from Γ by 0.5 and 0.5 of a step, Gaussian smearing of 0.2 eV and a dipole correction. Each gas is one molecule in a box, at the same cutoff. Structures were converged on r²SCAN+rVV10's own forces, to 0.05 eV/Å, or at worst 0.1, unless a doubt says otherwise, by our optimiser, in which a learned potential only chooses the next point. Each energy is then a single point with a search for lower electronic states, magnetic ones included. The values in optB88-vdW and rev-vdW-DF2 are such single points on r²SCAN+rVV10's structures, and not those methods' own minima or saddles.", "search": "The structures were proposed by the potential PET-MAD (PET-MAD-S 1.6, learned from r²SCAN without spin), with D3(BJ) added. For binding, the whole precursor was dropped on the layer from up to 32 starts, and the lowest were briefly annealed with the layer. A reaction's own start counts as bound too, unless the potential's way in to it has a hump that would hinder it. A lower start behind such a hump is noted, or listed as a reaction if it binds by over 1.8 eV. Each search's energies count from the lowest, in DFT, of a few forms of the layer alone, among them any lower one that it had itself made. These reactions were searched, unless a note says otherwise: the sort that is fastest on the clean face and up to two others, at the roomiest places that the layer leaves, and the likeliest of a few sorts of attack on the inhibitor. For each, the precursor was lowered into the layer from up to 32 starts, held with its bonds half made, and annealed. The lowest structures were climbed to saddles, or scanned along those bonds. Where the top was low, the precursor was also drawn back out by stages, to look for a higher point on its way in. DFT then converged the best path's top and its products, but didn't follow the path between them. A saddle has a negative curvature in DFT along the reacting bonds, and may have soft unstable motions besides. Where none was reached, the top is a structure that springs held, without the springs' energy, which can lie above or below the true saddle. Where the way in has a top too, the values are for the one whose free energy at 500 K is estimated to be higher, and each rate takes whichever is higher by its own method and temperature. A second learned potential also annealed some of the best structures, and its structure is used where DFT found that clearly lower. A lower pose or path, or another reaction altogether, may exist.", "warnings": "The optimiser's points go through the program's interface for dynamics, which can warn of a trajectory's energy whenever the search jumps to an unrelated structure. A real change of electronic state at a given structure shows against its single point, and is then listed as a doubt.", "states": "All of these are r²SCAN+rVV10's, unless a key names another method. An atom's number is its place in the cell, and a bonded neighbour is any atom within about 1.3 times the sum of the covalent radii, which at a saddle can be a mere contact. Energies count from the surface before the step, with any arriving gas far away. The dipole is the whole cell's, and is positive where its positive end is on top. The room above a site is the mean distance to the inhibitors' nearest heavy atom from points 1.5, 3 and 4.5 Å above it, each counted up to 6 Å. Positions are those of the precursor and the atoms that hold it, with the vacuum along +z.", "rates": "Rates are by transition-state theory, from each named method's energies on r²SCAN+rVV10's structures, with a value for each temperature. The spread is the range of the methods' logarithms. rev-vdW-DF2 and optB88-vdW are close kin, so their agreement shows little. Gases are ideal, with their translation, rigid rotation, symmetry number and spin. Estimated vibrations come from a rule of ours, which turns a gas's rigid motions into soft vibrations and is fitted to calculated ones, so their prefactors are only typical ones. On 919 calculated states, most of them outside that fit, it misses the free energy's thermal part by 12% on average (about 13-fold in a rate at 280 °C), and by far more with bulky ligands, so it's shifted to match a like calculated state where there is one. For a bulky precursor that is bonded or reacting on an insulator's layer, that shift instead comes from fits of ours to how tightly its structure is held, made on about 4,000 calculated states. With each face left out in turn, they miss those states' thermal part by 5% on average (about threefold in a rate at 250 °C). They're less sure in the most crowded states, and at a top that is no saddle. On a conductor's layer the same fits are used, and are less sure, since they were made on insulators. They're corrected there by half of their mean miss on the clean face, for that precursor or else for others. Every site is taken to cover 0.2 nm², to match the calculated one, to ignore its neighbours and to trap each molecule that strikes it while it's empty. Desorption follows from that by detailed balance. “At once” marks a constant over kT/h, about 10¹³ s⁻¹, where this theory fails and no spread is given. A reaction's rate is how fast an unreacted site is converted for good, if that were its only reaction. A product can fall back until its by-product leaves, or until a further step uses it up, which is assumed to take a second. Only the time that a site spends unreacted is counted, so a rate can exceed that step's. The rate includes the wait for a molecule, so it can't exceed the collisions, and methods that all reach that limit may still differ on the barrier. Tunnelling, other conformers and a weakly bound molecule's free gliding are left out, so the spread isn't the whole error. These are single steps on an ideal face, and not rates of growth. An unbonded top on the way in has a loose molecule's estimate, plus 0.14 eV at 500 K, which is the mean excess of six such tops' own vibrations on oxides."}, "known_errors": ["A second check judged r²SCAN+rVV10's mean errors by pass marks that we fixed beforehand. Its measurements are mostly of small molecules, and its desorptions mostly of weakly bound ones, near 200 K. The 55 free-energy barriers to desorption from metals were 22% off, mostly too high, which passes, but is no better than guessing one value for all (rev-vdW-DF2 was 30% off, mostly too low, and misses). Without Au and Ag r²SCAN+rVV10's error is 32%, which would miss. The 31 on bare oxides and graphite were 18% off, which passes (rev-vdW-DF2 was 29% off, and misses). The 20 prefactors of desorption were 1.5 decades off, mostly too high, which only just passes, but is no better than guessing one value for all. The 16 free-energy barriers to a first reaction on metals were 26% off, mostly too low, which misses (rev-vdW-DF2 was 26% off, mostly too low, and misses). The 14 free-energy barriers to a layer's decomposition on metals were 51% off, mostly too high, which misses, and is no better than guessing one value for all (rev-vdW-DF2 was 50% off, and misses). The worst was four times too high, in a perfect layer that left its fragments no free site, and 3 more layers gave no value. The 10 chances that a precursor reacts at a collision were 4.2 decades off, too high in 8, which misses, and is no better than guessing one value for all (rev-vdW-DF2 was 4.0 decades off, too high in 8, and misses). About half of those references are our estimates from the dose that saturates a face, whereas the calculation is for its best site. The 12 chances that H₂ or CH₄ reacts at a collision with a metal were 1.6 decades off, too high in 12, which passes (rev-vdW-DF2 was 1.0 decades off, too high in 10, and passes). The 43 full layers' densities were 27% off, which misses. On metals the outcome was right for 42 of 43 molecules that react on heating, and 18 of 27 that leave whole, which misses. Another 5 of its slowest cases hadn't ended. No rate was checked for a precursor of Mo, Ru or Hf, on a native oxide, or for any precursor on a layer.", "The layer is one packing in a small periodic cell, on an ideal slab, and a missing molecule repeats in every cell. A real layer has a range of gaps, and boundaries and dirt, and can spread aside to make room. A co-reactant can also change it, as by hydrolysing a silane's remaining ligands. So these numbers don't say whether a real film grows. No barrier in a layer has been checked against a measurement.", "Forty cases on layers were searched again, from another seed and with twice the effort. In r²SCAN+rVV10, 76 bound states moved by 0.06 eV on average (5% of the binding), and three were lower by 0.2 to 0.9 eV. 126 reactions' tops moved by 0.15 eV (13% of their mean distance from the gas's level): 12 were lower by 0.2 to 1.3 eV, and 14 higher by 0.2 to 1.0. Both searches share their potentials and their rules for sites, and can miss the same path.", "Outside the rates, energies are electronic ones, extrapolated to no smearing, with no zero-point, thermal or entropy terms and no spin–orbit coupling. They hold for this slab and coverage, and the slab's size wasn't varied for this case.", "These are calculated steps on ideal slabs, and no forecast of whether or where a film grows, even where the methods agree. A rule that we built on such steps called 22 of 50 published cases of selective deposition rightly (44%), where always saying “no selectivity” gets 25."], "on_the_full_layer": {"the_layer_alone": {"room_above_the_roomiest_site_Å": 2.9, "work_function_eV": 3.36, "dipole_e_Å": 1.52}, "binding": {"doubts": ["Some of these results are doubtful; see the notes after them."], "value": {"quantity": "adsorption energy of the whole precursor, which is negative where it binds", "eV": {"r²SCAN+rVV10": -1.02, "optB88-vdW": -1.19, "rev-vdW-DF2": -0.9}, "agreement": "The slab's 3 methods with dispersion agree on the sign, and span 0.29 eV, or 28% of r²SCAN+rVV10's value."}, "held_by": "the charge that it has traded with the surface, with no bond or hydrogen bond, going by distances", "shortest_distances_Å": {"its O to an inhibitor's C": 2.91}, "height_of_its_Hf_above_the_undisturbed_layer's_highest_heavy_atom_Å": 0.3, "bader_charge_of_the_bound_molecule_e": -0.44, "notes_on_the_results": {"doubts": ["The bound precursor is partly or wholly an ion, with no bond to the face or the layer. Such ions repel, so this binding holds only for about one to a cell, and doesn't show that they would fill the sites. No hybrid checked that transfer of charge, which semilocal functionals tend to overstate."]}}, "reactions": [{"sort": "scission of its N–O bond", "equation": "Hf(NO₃)₄ → HfN₄O₁₂*, with its ring open"}, {"sort": "the precursor's entry between the inhibitors, where it reacted as DFT relaxed it", "equation": "Hf(NO₃)₄ → its products* (O–N parted), between the inhibitors"}], "not_searched": ["No further reaction was searched, since in the learned potential the precursor reacts freely with the face itself."], "rates": {"celsius": [150, 250, 350], "gas_pressure_Pa": 10, "log10_collisions_with_a_site_per_second": [4.1, 4.0, 4.0], "the_whole_molecule": {"vibrations": "estimated", "entropy_of_adsorption_J_per_mol_K_at_250_C_and_1_bar": -188, "desorption": {"log10_prefactor_per_second_at_250_C": 17.7, "arrhenius_activation_energy_eV_at_250_C": {"r²SCAN+rVV10": 0.91, "rev-vdW-DF2": 0.78, "optB88-vdW": 1.08}, "log10_rate_constant_per_second": {"r²SCAN+rVV10": [6.8, 8.9, 10.3], "rev-vdW-DF2": [8.3, 10.1, 11.3], "optB88-vdW": [4.8, 7.2, 8.9], "spread": [3.5, 2.9, 2.4]}}, "log10_share_of_sites_taken_if_it_did_not_react": {"r²SCAN+rVV10": [-2.7, -4.8, -6.3], "rev-vdW-DF2": [-4.2, -6.1, -7.3], "optB88-vdW": [-0.7, -3.2, -4.9], "spread": [3.5, 2.9, 2.4]}}, "reactions": [{"equation": "Hf(NO₃)₄ → HfN₄O₁₂*, with its ring open"}, {"equation": "Hf(NO₃)₄ → its products* (O–N parted), between the inhibitors"}]}}, "run_times": ["annealing of the layer with the learned potential PET-MAD and D3(BJ), 2 runs (142 to 156 atoms): 368 to 1,470 s each on 16 vCPUs (AMD EPYC).", "search for the precursor's poses on the layer with the learned potential PET-MAD and D3(BJ), 2 runs (159 to 173 atoms): 574 to 608 s each on 16 vCPUs (Intel Xeon).", "search for the precursor's reaction in the layer with the learned potential PET-MAD and D3(BJ), 2 runs (159 to 173 atoms): 2,718 to 3,871 s each on 16 vCPUs (AMD EPYC).", "r²SCAN+rVV10 relaxation of a molecule in the DFT code, with the learned potential PET-MAD choosing the steps (17 atoms): 43 s on 16 vCPUs (AMD EPYC).", "r²SCAN+rVV10 single point of a molecule in the DFT code, with a search for lower electronic states (17 atoms): 58 s on 16 vCPUs (AMD EPYC).", "r²SCAN+rVV10 relaxation, with the learned potential PET-MAD choosing the steps, 14 runs (142 to 173 atoms): 108 to 4,312 s each on 16 vCPUs (AMD EPYC, Intel Xeon).", "anneals by molecular dynamics, and relaxations with a learned potential, and not DFT, 3 runs (159 to 173 atoms): 137 to 202 s each on one shared H100.", "r²SCAN+rVV10 single point, with a search for lower electronic states, 11 runs (142 to 173 atoms): 1,776 to 5,900 s each on 16 vCPUs (AMD EPYC, Intel Xeon).", "r²SCAN+rVV10 held relaxation, with the learned potential PET-MAD choosing the steps (173 atoms): 400 s on 16 vCPUs (AMD EPYC).", "r²SCAN+rVV10 search for a saddle in the DFT code, with the learned potential PET-MAD choosing the steps, 3 runs (159 to 173 atoms): 1,663 to 4,594 s each on 16 vCPUs (AMD EPYC, Intel Xeon).", "rev-vdW-DF2 single point, with a search for lower electronic states, 9 runs (142 to 173 atoms): 594 to 3,207 s each on 16 vCPUs (AMD EPYC, Intel Xeon).", "optB88-vdW single point, with a search for lower electronic states, 9 runs (142 to 173 atoms): 642 to 2,681 s each on 16 vCPUs (AMD EPYC, Intel Xeon).", "rev-vdW-DF2 single point of a molecule in the DFT code, with a search for lower electronic states (17 atoms): 25 s on 16 vCPUs (AMD EPYC).", "optB88-vdW single point of a molecule in the DFT code, with a search for lower electronic states (17 atoms): 22 s on 16 vCPUs (AMD EPYC).", "rev-vdW-DF2 single point, with a search for lower electronic states (173 atoms): 1,001 s on 32 vCPUs (Intel Xeon).", "optB88-vdW single point, with a search for lower electronic states (173 atoms): 1,346 s on 32 vCPUs (Intel Xeon)."]}